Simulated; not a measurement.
{"formula": "Ba8RhPtAu2", "space_group": "P2/m", "property": "surface energy and work function", "of": {"face": "(0 0 1)", "terminations": ["2 Au, with 2 Ba at 1.53 Å beneath it as cut", "2 Ba, with 2 Ba at 0.92 Å and RhPt at 2.30 Å beneath it as cut"]}, "method": {"name": "r²SCAN on a slab", "program": "dft", "known_error": "In our r²SCAN tests, work functions were 0.2 eV too low on average and up to 0.7 (37 faces of 16 crystals), and five elements' mean surface energies within 21% of measurement; compounds' are untested."}, "notes": ["The surface stress is rough: in our test on one face of a metal, it went from 0.8 to 1.9 N/m with the mesh and the thickness.", "The cut breaks 8.4 Ba–Au (3.26 to 3.34 Å) bonds per nm², for the two new faces together.", "The slab's two sides differ, so its energy and stress are their means, and any pair of numbers is in the order of the terminations.", "The slab is bare and stoichiometric. A learned potential (PET-OMat) chose its cut and starting positions, from which r²SCAN relaxed it, with its middle held. A reconstruction may have been missed, and no other thickness was tried.", "The values leave out spin–orbit coupling."], "structure": {"cell": {"a": 7.583, "b": 9.415, "c": 7.659, "beta": 90.56}, "sites": [["Ba", "2m", 0.2714, 0, 0.2973], ["Ba", "2n", 0.2789, 0.5, 0.3038], ["Ba", "4o", 0.2031, 0.2449, 0.8201], ["Rh", "1a", 0, 0, 0], ["Pt", "1b", 0, 0.5, 0], ["Au", "2l", 0.5, 0.2479, 0.5]], "relaxed_in": "r²SCAN", "starting_structure": "a calculated one from the Alexandria database", "slab": {"atoms": 24, "thickness_A": 15.3, "surface_cell": {"a": 7.58, "b": 9.42, "gamma": 90.0}}}, "values": {"mean_surface_energy_J_per_m2": 0.49, "work_function_eV": [3.31, 2.3], "mean_tensile_surface_stress_averaged_over_directions_N_per_m": 0.0, "outer_atoms_move_out_from_slab_middle_A": [{"Au": -0.14}, {"Ba": -0.13}]}, "ground_state": {"method": "r²SCAN", "program": "dft", "energy_above_hull_meV_per_atom": 0, "magnetic_order": "none"}, "notes_on_the_results": {"notes": ["Another cut of this face gives 0.49 J/m², as the mean of its two sides.", "Another cut of this face gives 0.47 J/m²."]}, "run_times": {"this_property": ["The learned potential PET-OMat, first guess at the structure, which DFT may not use (12 atoms): 9 s on 4 vCPUs (AMD EPYC).", "The learned potential PET-OMat, screening and relaxations of candidate slabs, 3 runs (at most 112 atoms): from 53 s (1 face) to 3.5 min (13 faces) on 16 vCPUs (AMD EPYC), summing to 5.3 min.", "r²SCAN relaxation in a fixed cell, 6 runs (cell with vacuum): from 85 s (24 atoms, 20 k-points, 6 steps) to 3.5 min (48 atoms, 12 k-points, 7 steps) on 16 vCPUs (Intel Xeon), summing to 13 min.", "r²SCAN single point, 11 runs: from 45 s (12 atoms, 432 k-points) to 3.1 min (48 atoms, 24 k-points, cell with vacuum) on 16 vCPUs (Intel Xeon), summing to 19 min.", "Together these used 9.9 vCPU-hours.", "These runs were for 6 cuts of its faces together."]}}